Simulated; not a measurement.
{"material": "amorphous SiO₂/largely crystalline HfO₂ with an oxide layer of 75% Dy and 25% Zr", "family": "dipole layers between amorphous silica and largely crystalline hafnia", "design": {"dopant": "Dy", "codopant": "Zr", "share": 25}, "added_cations_1e14_per_cm2": {"Dy": 5.44, "Zr": 1.81}, "method": "Learned potentials made this structure. NEP89 quenched the two films, and PET-MAD relaxed them, and then, with every mass set to 25 u, melted the middle of the stack at 5000 K, held it at 3200 K for 4.5 ps, cooled it to 1400 K in 9 ps and then to 100 K, and relaxed it. r²SCAN in our DFT code at 500 eV (PAW, Γ point, dipole correction) then relaxed it for up to 12 steps, towards 0.12 eV/Å. Atoms tagged 0 stayed where the potentials put them, and those tagged 2 moved as one body. The undoped stacks' and crystalline oxides' values were calculated beforehand in our DFT code, with the same PAW files. A threshold shift is the vacuum step of a blank, which is the same stack with a layer of HfO₂, less this stack's. The learned potential is poor for open 4f shells, so it melted Y in place of Dy, and only the DFT relaxation tells the two apart. There Dy is trivalent, with its 4f electrons held in the core, so their levels are left out of the gap.", "check_against_measurements": "This method missed its check: for six elements, differences between mean shifts were 0.32 V off, where 0.25 was allowed and predicting no change gives 0.44. That supports a large change's direction, and not its size. The other quantities are unchecked. Measured with Dy alone, in other stacks: about −0.25 V from a 1 nm cap, of which an unknown share reached the interface (Van Elshocht et al., Journal of Vacuum Science and Technology B 27, 209, 2009). No measured shift was compared for Zr.", "limits": "There is no silicon channel, gate metal or fixed charge, and the layer was put at the interface by hand. The potentials have no explicit long-range electrostatics. PET-MAD's energies favour large dipoles more than r²SCAN's do, so it probably exaggerates differences between layers. The slab's free faces can set its gap. The melt's height is fixed by an assumed volume for each oxide, which the added thickness mostly repeats.", "note": "This is one small glass. Its step scatters from glass to glass by 0.6 to 1.2 V, depending on the layer, so only the mean of many is a prediction. A state's shares are as our DFT code divides it among the atoms, and another division would give other shares.", "caution": "Some of these results are doubtful; see the notes after them.", "zero_of_the_shifts": "The blank only adds HfO₂ to HfO₂, which should shift nothing, yet its vacuum step lies 0.26 ± 0.05 V from that of the stack with no layer, for an unknown cause. So the zero of these shifts is unsure by about that much, and those from the blank were mostly more negative than the measured ones.", "threshold_shift_of_all_cells_V": {"mean": -0.361, "standard_error": 0.074, "cells": 127, "mean_from_the_stack_with_no_layer": -0.1}, "r2SCAN": {"vacuum_step_hafnia_less_silica_eV": -0.517, "slab_gap_eV": 3.946, "highest_filled_state_shares": {"O": 0.95, "Si": 0.01, "Hf": 0.03, "Dy": 0.02, "Zr": 0.0}, "lowest_empty_state_shares": {"O": 0.59, "Si": 0.39, "Hf": 0.0, "Dy": 0.02, "Zr": 0.01}, "threshold_shift_V": -1.027, "largest_force_left_eV_per_angstrom": 0.231, "dopants": {"Dy": {"effective_coordination_number": 5.51, "oxygen_bond_angstrom": 2.261, "share_of_its_oxygens_on_Si": 0.46, "share_of_its_oxygens_on_Hf": 0.62}, "Zr": {"effective_coordination_number": 5.03, "oxygen_bond_angstrom": 2.055, "share_of_its_oxygens_on_Si": 0.27, "share_of_its_oxygens_on_Hf": 0.73}}, "Si_O_Si_bridges": 40, "oxygens_on_one_Si": 15, "O_O_bonds": 0}, "structure_from_the_learned_potentials": {"cell_angstrom": [10.5, 10.5, 29.0], "elements": "O Si Si Si O O O Si O O O O O O O Si O O Si Si O O Si O O Si O O Si O Si O Si O Si O O O Si O O O O O Si Si O O O Si O O O O Si O O Si O O O O O Si O Si O Si Si Si O O O O O Hf O Hf O O Hf Hf Hf Hf Hf O O O Hf O O O O Hf O Hf O O O O O O O O O O O O O Hf O Hf Hf O Hf Hf O O O O Hf Hf O O O Hf O O Hf O Hf Hf Hf O O O Hf O O O O Hf O O Dy O O O O O O Dy O O Zr O Dy O O O O Dy Zr Dy Dy", "tags": "111010100110101011000100100011101000011111101111011010101000010100111010111121111111212121222221221212221222122122211111211122211122221122122121111111111111111111111", "positions_angstrom": [[9.576, 1.355, 14.242], [7.095, 9.455, 10.334], [2.608, 6.299, 10.72], [6.634, 8.382, 7.368], [8.271, 2.269, 12.141], [3.826, 2.789, 8.683], [1.268, 1.098, 12.686], [9.465, 2.589, 8.136], [0.504, 2.255, 7.672], [6.172, 7.272, 12.568], [1.385, 7.236, 10.137], [0.215, 10.23, 7.63], [5.646, 9.658, 11.014], [9.564, 5.928, 5.949], [7.966, 0.297, 10.376], [0.152, 10.073, 5.994], [9.339, 2.408, 9.728], [2.973, 4.137, 14.099], [8.408, 1.641, 5.699], [4.251, 2.934, 7.144], [5.741, 6.997, 7.37], [3.494, 0.593, 11.437], [5.97, 5.375, 7.291], [7.142, 5.053, 6.227], [6.921, 4.76, 11.551], [5.689, 0.572, 5.961], [8.088, 7.968, 6.825], [10.138, 7.206, 8.259], [0.013, 9.174, 15.923], [0.627, 9.782, 14.517], [6.276, 4.12, 10.236], [8.391, 1.663, 7.334], [3.362, 3.666, 9.962], [6.766, 9.087, 8.81], [2.854, 0.858, 6.007], [1.548, 0.157, 5.335], [4.211, 0.313, 5.291], [1.307, 0.774, 9.887], [10.468, 6.647, 9.701], [3.99, 6.577, 13.558], [4.709, 4.021, 10.826], [8.002, 8.36, 11.138], [2.351, 2.867, 10.919], [4.683, 4.481, 6.844], [1.628, 4.871, 13.439], [4.764, 10.407, 12.163], [10.183, 10.394, 16.982], [8.652, 6.786, 13.293], [3.076, 2.492, 6.082], [0.624, 0.932, 14.218], [1.484, 1.494, 15.524], [6.43, 4.784, 8.727], [9.67, 5.659, 10.553], [9.149, 4.119, 7.74], [4.594, 7.589, 12.474], [2.651, 0.53, 7.617], [3.917, 7.213, 11.012], [9.586, 7.378, 6.726], [9.504, 0.503, 5.301], [8.792, 3.213, 5.3], [6.974, 1.133, 5.111], [6.746, 2.588, 9.988], [6.045, 9.573, 6.456], [8.065, 1.875, 10.605], [5.433, 1.809, 6.998], [8.686, 4.574, 6.246], [0.066, 5.58, 16.98], [7.688, 7.942, 12.714], [2.044, 1.298, 11.276], [1.196, 0.878, 8.251], [7.813, 6.076, 16.626], [10.424, 8.464, 5.828], [6.465, 5.585, 18.934], [1.465, 7.928, 20.268], [8.637, 10.354, 19.337], [1.433, 6.666, 18.053], [10.187, 1.297, 22.074], [1.445, 1.091, 17.567], [5.014, 8.014, 20.118], [1.252, 5.026, 19.4], [7.008, 4.095, 16.064], [10.237, 3.576, 19.701], [8.265, 6.648, 18.558], [6.585, 9.439, 19.754], [6.687, 5.076, 23.463], [7.675, 3.096, 17.796], [4.938, 9.028, 23.827], [8.796, 5.021, 19.625], [4.938, 7.66, 22.357], [2.799, 6.141, 16.53], [3.183, 3.825, 21.877], [6.687, 6.544, 22.068], [10.19, 3.825, 21.88], [10.186, 5.074, 23.466], [3.185, 1.296, 22.072], [8.455, 1.12, 17.745], [4.934, 3.779, 23.827], [1.44, 9.024, 23.829], [3.058, 7.964, 18.302], [10.186, 6.544, 22.072], [2.746, 2.671, 18.075], [1.439, 3.778, 23.839], [1.436, 0.967, 23.889], [8.437, 0.971, 23.888], [4.773, 0.038, 19.971], [8.433, 6.222, 23.886], [6.694, 3.823, 21.88], [4.938, 0.969, 23.881], [5.242, 2.82, 16.947], [4.937, 2.41, 22.356], [6.694, 9.073, 21.874], [9.648, 6.15, 15.364], [1.436, 7.659, 22.354], [1.436, 6.221, 23.887], [8.438, 7.661, 22.355], [2.958, 3.897, 19.752], [7.603, 0.519, 15.931], [10.279, 2.223, 18.153], [6.894, 8.258, 18.094], [1.42, 2.596, 20.332], [10.187, 10.321, 23.46], [3.109, 9.321, 19.696], [1.268, 10.363, 19.301], [0.995, 6.105, 14.331], [3.189, 6.545, 22.072], [6.689, 10.325, 23.459], [10.189, 9.074, 21.873], [6.533, 0.568, 18.325], [6.958, 3.833, 19.661], [8.293, 7.932, 20.271], [1.436, 2.412, 22.363], [8.439, 2.414, 22.361], [3.186, 10.321, 23.459], [8.442, 3.779, 23.838], [3.298, 0.164, 17.804], [0.431, 3.9, 13.053], [3.186, 5.074, 23.464], [6.69, 1.296, 22.069], [4.989, 2.866, 19.977], [4.939, 6.221, 23.889], [8.44, 9.028, 23.83], [4.734, 1.466, 18.351], [3.186, 9.073, 21.872], [4.975, 8.152, 16.018], [3.007, 7.771, 15.201], [8.644, 4.52, 14.791], [2.158, 5.529, 12.021], [5.682, 0.851, 13.045], [8.466, 2.555, 20.268], [6.654, 2.972, 14.385], [10.089, 7.636, 18.445], [8.965, 4.533, 12.524], [1.221, 8.262, 16.469], [4.164, 9.087, 12.994], [10.208, 9.114, 19.787], [2.802, 5.15, 9.557], [5.079, 4.584, 13.375], [5.361, 5.052, 15.495], [9.221, 8.214, 15.717], [3.825, 5.095, 18.53], [7.529, 9.277, 13.654], [6.991, 8.829, 15.864], [7.565, 1.21, 13.935], [4.914, 6.925, 17.955], [3.486, 4.079, 16.377]]}, "structure_after_r2SCAN": {"cell_angstrom": [10.5, 10.5, 29.0], "elements": "O Si Si Si O O O Si O O O O O O O Si O O Si Si O O Si O O Si O O Si O Si O Si O Si O O O Si O O O O O Si Si O O O Si O O O O Si O O Si O O O O O Si O Si O Si Si Si O O O O O Hf O Hf O O Hf Hf Hf Hf Hf O O O Hf O O O O Hf O Hf O O O O O O O O O O O O O Hf O Hf Hf O Hf Hf O O O O Hf Hf O O O Hf O O Hf O Hf Hf Hf O O O Hf O O O O Hf O O Dy O O O O O O Dy O O Zr O Dy O O O O Dy Zr Dy Dy", "tags": "111010100110101011000100100011101000011111101111011010101000010100111010111121111111212121222221221212221222122122211111211122211122221122122121111111111111111111111", "positions_angstrom": [[9.603, 1.662, 14.185], [7.142, 9.484, 10.297], [2.647, 6.384, 10.576], [6.634, 8.382, 7.368], [8.28, 2.285, 12.063], [3.826, 2.789, 8.683], [1.265, 1.282, 12.551], [9.465, 2.589, 8.136], [0.504, 2.255, 7.672], [6.136, 7.22, 12.414], [1.379, 7.291, 10.077], [0.215, 10.23, 7.63], [5.718, 9.798, 10.98], [9.564, 5.928, 5.949], [8.079, 0.279, 10.312], [0.152, 10.073, 5.994], [9.35, 2.434, 9.719], [3.076, 4.241, 13.905], [8.408, 1.641, 5.699], [4.251, 2.934, 7.144], [5.741, 6.997, 7.37], [3.565, 0.778, 11.394], [5.97, 5.375, 7.291], [7.142, 5.053, 6.227], [6.962, 4.75, 11.483], [5.689, 0.572, 5.961], [8.088, 7.968, 6.825], [10.138, 7.206, 8.259], [0.121, 9.394, 15.684], [0.698, 10.081, 14.33], [6.286, 4.091, 10.202], [8.391, 1.663, 7.334], [3.371, 3.753, 9.898], [6.766, 9.087, 8.81], [2.854, 0.858, 6.007], [1.548, 0.157, 5.335], [4.211, 0.313, 5.291], [1.335, 0.778, 9.866], [10.457, 6.668, 9.709], [3.924, 6.701, 13.376], [4.719, 4.052, 10.781], [8.0, 8.287, 10.987], [2.294, 2.98, 10.782], [4.683, 4.481, 6.844], [1.704, 4.922, 13.273], [4.812, 10.538, 12.114], [10.33, 10.569, 16.805], [8.652, 6.764, 13.152], [3.076, 2.492, 6.082], [0.648, 1.221, 14.077], [1.57, 1.789, 15.329], [6.43, 4.784, 8.727], [9.706, 5.647, 10.562], [9.149, 4.119, 7.74], [4.582, 7.697, 12.321], [2.651, 0.53, 7.617], [3.927, 7.345, 10.848], [9.586, 7.378, 6.726], [9.504, 0.503, 5.301], [8.792, 3.213, 5.3], [6.974, 1.133, 5.111], [6.735, 2.548, 9.951], [6.045, 9.573, 6.456], [8.077, 1.856, 10.548], [5.433, 1.809, 6.998], [8.686, 4.574, 6.246], [-0.301, 5.94, 17.015], [7.669, 7.894, 12.552], [2.082, 1.416, 11.189], [1.196, 0.878, 8.251], [7.806, 6.555, 16.118], [10.424, 8.464, 5.828], [6.738, 5.531, 18.104], [1.593, 8.068, 19.856], [8.734, 10.597, 19.107], [1.481, 6.976, 17.87], [10.321, 1.468, 21.701], [1.587, 1.328, 17.327], [5.148, 8.143, 19.769], [1.402, 5.234, 19.036], [7.083, 4.472, 15.966], [10.354, 3.835, 19.346], [8.537, 6.822, 18.146], [6.757, 9.62, 19.419], [6.821, 5.247, 23.09], [7.884, 3.245, 17.458], [5.072, 9.199, 23.454], [8.835, 5.245, 19.402], [5.072, 7.831, 21.984], [2.648, 6.176, 16.362], [3.317, 3.996, 21.504], [6.821, 6.715, 21.695], [10.324, 3.996, 21.507], [10.32, 5.245, 23.093], [3.319, 1.467, 21.699], [8.592, 1.312, 17.458], [5.068, 3.95, 23.455], [1.574, 9.196, 23.456], [3.2, 8.146, 17.901], [10.32, 6.715, 21.7], [2.918, 2.859, 17.79], [1.573, 3.949, 23.467], [1.57, 1.138, 23.516], [8.571, 1.142, 23.515], [4.91, 0.174, 19.634], [8.567, 6.394, 23.514], [6.828, 3.994, 21.507], [5.072, 1.14, 23.508], [5.418, 3.034, 16.711], [5.071, 2.581, 21.983], [6.828, 9.244, 21.501], [9.715, 6.388, 15.112], [1.57, 7.83, 21.981], [1.57, 6.392, 23.514], [8.572, 7.832, 21.982], [3.104, 4.099, 19.43], [7.695, 0.576, 15.726], [10.417, 2.445, 17.845], [7.059, 8.42, 17.818], [1.52, 2.815, 19.963], [10.321, 10.492, 23.087], [3.268, 9.494, 19.324], [1.465, 10.597, 19.068], [1.043, 6.155, 14.15], [3.323, 6.716, 21.699], [6.823, 10.496, 23.086], [10.323, 9.245, 21.5], [6.684, 0.792, 18.068], [7.107, 3.983, 19.295], [8.458, 8.086, 19.907], [1.57, 2.583, 21.99], [8.573, 2.585, 21.988], [3.32, 10.492, 23.086], [8.576, 3.95, 23.465], [3.426, 0.35, 17.475], [0.518, 3.925, 12.932], [3.32, 5.245, 23.091], [6.824, 1.467, 21.696], [5.124, 3.01, 19.681], [5.073, 6.392, 23.517], [8.574, 9.199, 23.457], [4.88, 1.641, 18.053], [3.32, 9.244, 21.499], [5.082, 8.217, 15.796], [3.121, 7.851, 15.092], [8.815, 4.653, 14.771], [2.216, 5.561, 11.845], [5.705, 0.959, 13.051], [8.604, 2.739, 19.888], [6.778, 3.288, 14.21], [10.201, 8.066, 18.097], [8.995, 4.458, 12.53], [1.296, 8.414, 16.17], [4.196, 9.191, 12.871], [10.332, 9.443, 19.464], [2.889, 5.242, 9.416], [5.188, 4.797, 13.196], [5.38, 5.301, 15.298], [9.356, 8.457, 15.383], [4.083, 5.26, 18.287], [7.498, 9.238, 13.418], [7.114, 8.839, 15.587], [7.55, 1.462, 13.896], [5.122, 7.084, 17.714], [3.6, 4.246, 16.124]]}, "notes_on_the_results": {"known_limit": "Where our DFT code holds a lanthanide's 4f shell in the core, it uses pslibrary's PAW files with an added f projector. That projector was set by agreement with VASP, so a repeat in VASP isn't wholly independent. "}, "run_times": ["melt and quench of 2 cells with the learned potential PET-MAD, 64 runs (165 atoms): 3,005 to 5,240 s each on 4 vCPUs (AMD EPYC).", "r²SCAN relaxation in our DFT code, 128 runs (165 atoms): 149 to 958 s each on 16 vCPUs (AMD EPYC, Intel Xeon).", "HSE06 single point in our DFT code, 4 runs (165 atoms): 611 to 1,019 s each on 16 vCPUs (AMD EPYC, Intel Xeon)."]}